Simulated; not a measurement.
{"formula": "Sr2FeGaO5", "space_group": "Cmc2_1", "property": "altermagnetism and spin splitting", "method": {"name": "r²SCAN+U (U = 2.5 eV on Fe)", "program": "dft", "known_error": "Its classing of a given order agreed with a second analysis for all 137 antiferromagnets in our tests, so it is as sure as the calculated order and structure."}, "notes": ["The remaining notes are on the crystal's structure and ground state.", "In our tests on oxides, the gap in r²SCAN with a U missed measured ones by 0.5 eV on average, and was about as often too wide as too narrow.", "r²SCAN+U can choose the wrong magnetic order, or give one to a crystal that really has none."], "structure": {"cell": {"a": 3.233, "b": 14.272, "c": 10.26}, "sites": [["Sr", "4a", 0, 0.1103, 0], ["Sr", "4a", 0, 0.1336, 0.3745], ["Fe", "4a", 0, 0.2206, 0.6579], ["Ga", "4a", 0, 0.4431, 0.2305], ["O", "4a", 0, 0.0518, 0.6397], ["O", "4a", 0, 0.2866, 0.0359], ["O", "4a", 0, 0.3159, 0.29], ["O", "4a", 0, 0.3504, 0.6803], ["O", "4a", 0, 0.4995, 0.8883]], "relaxed_in": "r²SCAN+U (U = 2.5 eV on Fe)", "starting_structure": "a calculated one from the Alexandria database"}, "values": {"is_altermagnet": false, "largest_spin_moment_within_a_sphere_μB": 3.79, "best_other_order_less_best_altermagnet_meV_per_magnetic_atom": -9.2}, "ground_state": {"method": "r²SCAN+U", "program": "dft", "energy_above_hull_meV_per_atom": 74, "magnetic_order": "antiferromagnetic"}, "notes_on_the_results": {"notes": ["In the calculated order, spins are opposed in all of the Fe–Fe pairs at 3.23 Å. The real crystal's pattern can be another.", "It isn't an altermagnet, since a translation takes one spin's atoms to the other's, which makes the two spins' bands the same at every k-point. Of the orders that were searched, the best altermagnet lies 9.2 meV per Fe higher. That compares the best order of each sort on the structure and k-points of the search's rougher runs, and so leaves out what each gains by relaxing."]}}